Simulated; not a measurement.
{"series": "Quadrupole couplings: perfect cells of amorphous In–Ga–Zn oxide (In:Ga:Zn = 1:4:1)", "what_changes": "the cell, or the atom", "about": "These values are gathered from the members' own records, and the series may have further members that aren't given here. A pair of members is compared in the methods that have both. The methods disagree on it if two put it in opposite orders, each by more than any stated margin, and it's otherwise too close to tell if one is within that margin. Signs are counted likewise. A percentage is null where the mean size is within the margin. Agreement between methods doesn't show that they're right.", "quantities": [{"quantity": "the mean size of ¹¹⁵In's C_Q over a cell's atoms, in MHz", "methods_and_checks": ["Plane-wave PAW DFT in VASP 6.6.1, with the potentials In_d, Ga_d_GW, Zn, O and H, at 450 eV, in a periodic amorphous cell of about 72 metal atoms, made self-consistent at the one k-point (¼, ¼, ¼). Each run begins with a rough one in PBEsol, which in a charged cell gives a BRMIX warning, as it starts from neutral atoms. Every run is a single point at a structure that r²SCAN relaxed in our DFT code, in a cell that a learned potential had quenched. r²SCAN and LAK are meta-GGAs, and HSE06 is a screened hybrid. A quadrupole coupling, as NMR sees it, is C_Q = eQV_zz/h, where V_zz is the largest principal value in size of the electric field gradient at the nucleus, with the atoms at rest and no spin. η is that tensor's asymmetry, from 0 to 1, and near 1 the sign of C_Q means little. Q is 2.85783 for ²H, −25.58 for ¹⁷O, 772 for ¹¹⁵In, 107 for ⁷¹Ga and 122 for ⁶⁷Zn, in mb (Pyykkö, Mol. Phys. 116, 1328, 2018), the last good to 8%. The cores are frozen, so their polarisation is left out. Semicore r²SCAN frees the s and p shells under the metals' d shells, with their _sv_GW potentials at 520 eV. In, Ga and Zn count as bonded to O within 2.65, 2.35 and 2.5 Å, and to H within 2.45, 2.2 and 2.25, and H to O within 1.3. Against PySCF's r²SCAN with all electrons in 11 small molecules, the gradients at In, Ga and Zn were on average 10 to 12% too small with the usual potentials, and 2 to 4% with semicore ones, which free the next s and p shells. With either they were about 4% too small at O, and 3% too large at H. In four cells of amorphous InGaZnO₄, semicore potentials raised In's by 10%, Ga's by 9% and Zn's by 4%. No value here is corrected for that. In five defects' cells with the usual potentials, a cutoff of 600 eV or four k-points moved an element's in r²SCAN by under 1% on average. No larger cell was tried, and no second code has repeated a film. Against seven measured couplings of Zn, Ga and O in crystalline oxides and hydroxides, r²SCAN's median miss was 20%, which misses our bar of 15%, LAK's 20% and HSE06's 18%. r²SCAN's were 20 to 26% too small at three Ga, 43% at the one Zn, and up to 17% too large at three O. With semicore potentials, which we tried afterwards, its median miss was 18%. We found none at In or H, or in a film."], "members": [{"member": "cell 1", "r²SCAN": 221.0, "LAK": 219.0, "HSE06": 233.0, "semicore r²SCAN": 234.0}, {"member": "cell 2", "r²SCAN": 209.0, "LAK": 207.0, "HSE06": 221.0, "semicore r²SCAN": 227.0}, {"member": "cell 3", "r²SCAN": 207.0, "LAK": 205.0, "HSE06": 219.0, "semicore r²SCAN": 225.0}, {"member": "cell 4", "r²SCAN": 201.0, "LAK": 199.0, "HSE06": 212.0, "semicore r²SCAN": 221.0}, {"member": "cell 5", "r²SCAN": 226.0, "LAK": 224.0, "HSE06": 238.0, "semicore r²SCAN": 245.0}, {"member": "cell 6", "r²SCAN": 178.0, "LAK": 176.0, "HSE06": 188.0, "semicore r²SCAN": 200.0}, {"member": "cell 7", "r²SCAN": 182.0, "LAK": 180.0, "HSE06": 192.0, "semicore r²SCAN": 197.0}, {"member": "cell 8", "r²SCAN": 168.0, "LAK": 166.0, "HSE06": 176.0, "semicore r²SCAN": 185.0}], "agreement": {"margin": 2.0, "all methods": {"on_each_member's_sign": {"agree": 8, "disagree": 0}, "on_each_pair's_order": {"agree": 26, "disagree": 1, "too_close_to_tell": 1}}, "LAK against r²SCAN": {"on_each_member's_sign": {"agree": 8, "disagree": 0}, "on_each_pair's_order": {"agree": 27, "disagree": 0, "too_close_to_tell": 1}, "mean_difference": -2.0, "mean_absolute_difference_as_percent_of_the_mean_size": 1.0, "mean_absolute_difference_in_changes_between_members_as_percent_of_their_mean_size": 0.0}, "HSE06 against r²SCAN": {"on_each_member's_sign": {"agree": 8, "disagree": 0}, "on_each_pair's_order": {"agree": 27, "disagree": 0, "too_close_to_tell": 1}, "mean_difference": 10.9, "mean_absolute_difference_as_percent_of_the_mean_size": 5.5, "mean_absolute_difference_in_changes_between_members_as_percent_of_their_mean_size": 6.4}, "semicore r²SCAN against r²SCAN": {"on_each_member's_sign": {"agree": 8, "disagree": 0}, "on_each_pair's_order": {"agree": 26, "disagree": 1, "too_close_to_tell": 1}, "mean_difference": 17.8, "mean_absolute_difference_as_percent_of_the_mean_size": 8.9, "mean_absolute_difference_in_changes_between_members_as_percent_of_their_mean_size": 13.3}}}, {"quantity": "the mean size of ⁷¹Ga's C_Q over a cell's atoms, in MHz", "methods_and_checks": ["Plane-wave PAW DFT in VASP 6.6.1, with the potentials In_d, Ga_d_GW, Zn, O and H, at 450 eV, in a periodic amorphous cell of about 72 metal atoms, made self-consistent at the one k-point (¼, ¼, ¼). Each run begins with a rough one in PBEsol, which in a charged cell gives a BRMIX warning, as it starts from neutral atoms. Every run is a single point at a structure that r²SCAN relaxed in our DFT code, in a cell that a learned potential had quenched. r²SCAN and LAK are meta-GGAs, and HSE06 is a screened hybrid. A quadrupole coupling, as NMR sees it, is C_Q = eQV_zz/h, where V_zz is the largest principal value in size of the electric field gradient at the nucleus, with the atoms at rest and no spin. η is that tensor's asymmetry, from 0 to 1, and near 1 the sign of C_Q means little. Q is 2.85783 for ²H, −25.58 for ¹⁷O, 772 for ¹¹⁵In, 107 for ⁷¹Ga and 122 for ⁶⁷Zn, in mb (Pyykkö, Mol. Phys. 116, 1328, 2018), the last good to 8%. The cores are frozen, so their polarisation is left out. Semicore r²SCAN frees the s and p shells under the metals' d shells, with their _sv_GW potentials at 520 eV. In, Ga and Zn count as bonded to O within 2.65, 2.35 and 2.5 Å, and to H within 2.45, 2.2 and 2.25, and H to O within 1.3. Against PySCF's r²SCAN with all electrons in 11 small molecules, the gradients at In, Ga and Zn were on average 10 to 12% too small with the usual potentials, and 2 to 4% with semicore ones, which free the next s and p shells. With either they were about 4% too small at O, and 3% too large at H. In four cells of amorphous InGaZnO₄, semicore potentials raised In's by 10%, Ga's by 9% and Zn's by 4%. No value here is corrected for that. In five defects' cells with the usual potentials, a cutoff of 600 eV or four k-points moved an element's in r²SCAN by under 1% on average. No larger cell was tried, and no second code has repeated a film. Against seven measured couplings of Zn, Ga and O in crystalline oxides and hydroxides, r²SCAN's median miss was 20%, which misses our bar of 15%, LAK's 20% and HSE06's 18%. r²SCAN's were 20 to 26% too small at three Ga, 43% at the one Zn, and up to 17% too large at three O. With semicore potentials, which we tried afterwards, its median miss was 18%. We found none at In or H, or in a film."], "members": [{"member": "cell 1", "r²SCAN": 16.0, "LAK": 16.1, "HSE06": 16.6, "semicore r²SCAN": 17.4}, {"member": "cell 2", "r²SCAN": 16.0, "LAK": 16.1, "HSE06": 16.6, "semicore r²SCAN": 17.4}, {"member": "cell 3", "r²SCAN": 15.8, "LAK": 15.9, "HSE06": 16.4, "semicore r²SCAN": 17.3}, {"member": "cell 4", "r²SCAN": 15.8, "LAK": 15.9, "HSE06": 16.4, "semicore r²SCAN": 17.2}, {"member": "cell 5", "r²SCAN": 15.8, "LAK": 15.8, "HSE06": 16.4, "semicore r²SCAN": 17.2}, {"member": "cell 6", "r²SCAN": 16.1, "LAK": 16.2, "HSE06": 16.7, "semicore r²SCAN": 17.5}, {"member": "cell 7", "r²SCAN": 17.3, "LAK": 17.4, "HSE06": 18.0, "semicore r²SCAN": 18.7}, {"member": "cell 8", "r²SCAN": 16.4, "LAK": 16.5, "HSE06": 17.1, "semicore r²SCAN": 17.8}], "agreement": {"margin": 0.2, "all methods": {"on_each_member's_sign": {"agree": 8, "disagree": 0}, "on_each_pair's_order": {"agree": 15, "disagree": 0, "too_close_to_tell": 13}}, "LAK against r²SCAN": {"on_each_member's_sign": {"agree": 8, "disagree": 0}, "on_each_pair's_order": {"agree": 16, "disagree": 0, "too_close_to_tell": 12}, "mean_difference": 0.0875, "mean_absolute_difference_as_percent_of_the_mean_size": 0.5, "mean_absolute_difference_in_changes_between_members_as_percent_of_their_mean_size": 4.9}, "HSE06 against r²SCAN": {"on_each_member's_sign": {"agree": 8, "disagree": 0}, "on_each_pair's_order": {"agree": 16, "disagree": 0, "too_close_to_tell": 12}, "mean_difference": 0.625, "mean_absolute_difference_as_percent_of_the_mean_size": 3.9, "mean_absolute_difference_in_changes_between_members_as_percent_of_their_mean_size": 8.3}, "semicore r²SCAN against r²SCAN": {"on_each_member's_sign": {"agree": 8, "disagree": 0}, "on_each_pair's_order": {"agree": 15, "disagree": 0, "too_close_to_tell": 13}, "mean_difference": 1.41, "mean_absolute_difference_as_percent_of_the_mean_size": 8.7, "mean_absolute_difference_in_changes_between_members_as_percent_of_their_mean_size": 4.9}}}, {"quantity": "the mean size of ⁶⁷Zn's C_Q over a cell's atoms, in MHz", "methods_and_checks": ["Plane-wave PAW DFT in VASP 6.6.1, with the potentials In_d, Ga_d_GW, Zn, O and H, at 450 eV, in a periodic amorphous cell of about 72 metal atoms, made self-consistent at the one k-point (¼, ¼, ¼). Each run begins with a rough one in PBEsol, which in a charged cell gives a BRMIX warning, as it starts from neutral atoms. Every run is a single point at a structure that r²SCAN relaxed in our DFT code, in a cell that a learned potential had quenched. r²SCAN and LAK are meta-GGAs, and HSE06 is a screened hybrid. A quadrupole coupling, as NMR sees it, is C_Q = eQV_zz/h, where V_zz is the largest principal value in size of the electric field gradient at the nucleus, with the atoms at rest and no spin. η is that tensor's asymmetry, from 0 to 1, and near 1 the sign of C_Q means little. Q is 2.85783 for ²H, −25.58 for ¹⁷O, 772 for ¹¹⁵In, 107 for ⁷¹Ga and 122 for ⁶⁷Zn, in mb (Pyykkö, Mol. Phys. 116, 1328, 2018), the last good to 8%. The cores are frozen, so their polarisation is left out. Semicore r²SCAN frees the s and p shells under the metals' d shells, with their _sv_GW potentials at 520 eV. In, Ga and Zn count as bonded to O within 2.65, 2.35 and 2.5 Å, and to H within 2.45, 2.2 and 2.25, and H to O within 1.3. Against PySCF's r²SCAN with all electrons in 11 small molecules, the gradients at In, Ga and Zn were on average 10 to 12% too small with the usual potentials, and 2 to 4% with semicore ones, which free the next s and p shells. With either they were about 4% too small at O, and 3% too large at H. In four cells of amorphous InGaZnO₄, semicore potentials raised In's by 10%, Ga's by 9% and Zn's by 4%. No value here is corrected for that. In five defects' cells with the usual potentials, a cutoff of 600 eV or four k-points moved an element's in r²SCAN by under 1% on average. No larger cell was tried, and no second code has repeated a film. Against seven measured couplings of Zn, Ga and O in crystalline oxides and hydroxides, r²SCAN's median miss was 20%, which misses our bar of 15%, LAK's 20% and HSE06's 18%. r²SCAN's were 20 to 26% too small at three Ga, 43% at the one Zn, and up to 17% too large at three O. With semicore potentials, which we tried afterwards, its median miss was 18%. We found none at In or H, or in a film."], "members": [{"member": "cell 1", "r²SCAN": 22.9, "LAK": 23.4, "HSE06": 23.5, "semicore r²SCAN": 23.8}, {"member": "cell 2", "r²SCAN": 18.5, "LAK": 18.8, "HSE06": 18.7, "semicore r²SCAN": 19.4}, {"member": "cell 3", "r²SCAN": 23.0, "LAK": 23.3, "HSE06": 23.5, "semicore r²SCAN": 23.9}, {"member": "cell 4", "r²SCAN": 26.2, "LAK": 26.6, "HSE06": 26.8, "semicore r²SCAN": 27.4}, {"member": "cell 5", "r²SCAN": 23.6, "LAK": 24.0, "HSE06": 24.3, "semicore r²SCAN": 24.0}, {"member": "cell 6", "r²SCAN": 22.8, "LAK": 23.2, "HSE06": 23.4, "semicore r²SCAN": 23.5}, {"member": "cell 7", "r²SCAN": 23.6, "LAK": 24.0, "HSE06": 23.9, "semicore r²SCAN": 24.4}, {"member": "cell 8", "r²SCAN": 24.5, "LAK": 24.9, "HSE06": 25.1, "semicore r²SCAN": 25.3}], "agreement": {"margin": 0.2, "all methods": {"on_each_member's_sign": {"agree": 8, "disagree": 0}, "on_each_pair's_order": {"agree": 22, "disagree": 1, "too_close_to_tell": 5}}, "LAK against r²SCAN": {"on_each_member's_sign": {"agree": 8, "disagree": 0}, "on_each_pair's_order": {"agree": 24, "disagree": 0, "too_close_to_tell": 4}, "mean_difference": 0.387, "mean_absolute_difference_as_percent_of_the_mean_size": 1.7, "mean_absolute_difference_in_changes_between_members_as_percent_of_their_mean_size": 2.9}, "HSE06 against r²SCAN": {"on_each_member's_sign": {"agree": 8, "disagree": 0}, "on_each_pair's_order": {"agree": 24, "disagree": 0, "too_close_to_tell": 4}, "mean_difference": 0.512, "mean_absolute_difference_as_percent_of_the_mean_size": 2.2, "mean_absolute_difference_in_changes_between_members_as_percent_of_their_mean_size": 8.1}, "semicore r²SCAN against r²SCAN": {"on_each_member's_sign": {"agree": 8, "disagree": 0}, "on_each_pair's_order": {"agree": 22, "disagree": 0, "too_close_to_tell": 6}, "mean_difference": 0.825, "mean_absolute_difference_as_percent_of_the_mean_size": 3.6, "mean_absolute_difference_in_changes_between_members_as_percent_of_their_mean_size": 10.8}}}, {"quantity": "the mean size of ¹⁷O's C_Q over a cell's atoms, in MHz", "methods_and_checks": ["Plane-wave PAW DFT in VASP 6.6.1, with the potentials In_d, Ga_d_GW, Zn, O and H, at 450 eV, in a periodic amorphous cell of about 72 metal atoms, made self-consistent at the one k-point (¼, ¼, ¼). Each run begins with a rough one in PBEsol, which in a charged cell gives a BRMIX warning, as it starts from neutral atoms. Every run is a single point at a structure that r²SCAN relaxed in our DFT code, in a cell that a learned potential had quenched. r²SCAN and LAK are meta-GGAs, and HSE06 is a screened hybrid. A quadrupole coupling, as NMR sees it, is C_Q = eQV_zz/h, where V_zz is the largest principal value in size of the electric field gradient at the nucleus, with the atoms at rest and no spin. η is that tensor's asymmetry, from 0 to 1, and near 1 the sign of C_Q means little. Q is 2.85783 for ²H, −25.58 for ¹⁷O, 772 for ¹¹⁵In, 107 for ⁷¹Ga and 122 for ⁶⁷Zn, in mb (Pyykkö, Mol. Phys. 116, 1328, 2018), the last good to 8%. The cores are frozen, so their polarisation is left out. Semicore r²SCAN frees the s and p shells under the metals' d shells, with their _sv_GW potentials at 520 eV. In, Ga and Zn count as bonded to O within 2.65, 2.35 and 2.5 Å, and to H within 2.45, 2.2 and 2.25, and H to O within 1.3. Against PySCF's r²SCAN with all electrons in 11 small molecules, the gradients at In, Ga and Zn were on average 10 to 12% too small with the usual potentials, and 2 to 4% with semicore ones, which free the next s and p shells. With either they were about 4% too small at O, and 3% too large at H. In four cells of amorphous InGaZnO₄, semicore potentials raised In's by 10%, Ga's by 9% and Zn's by 4%. No value here is corrected for that. In five defects' cells with the usual potentials, a cutoff of 600 eV or four k-points moved an element's in r²SCAN by under 1% on average. No larger cell was tried, and no second code has repeated a film. Against seven measured couplings of Zn, Ga and O in crystalline oxides and hydroxides, r²SCAN's median miss was 20%, which misses our bar of 15%, LAK's 20% and HSE06's 18%. r²SCAN's were 20 to 26% too small at three Ga, 43% at the one Zn, and up to 17% too large at three O. With semicore potentials, which we tried afterwards, its median miss was 18%. We found none at In or H, or in a film."], "members": [{"member": "cell 1", "r²SCAN": 4.52, "LAK": 4.23, "HSE06": 4.68, "semicore r²SCAN": 4.53}, {"member": "cell 2", "r²SCAN": 4.46, "LAK": 4.2, "HSE06": 4.63, "semicore r²SCAN": 4.47}, {"member": "cell 3", "r²SCAN": 4.68, "LAK": 4.38, "HSE06": 4.85, "semicore r²SCAN": 4.69}, {"member": "cell 4", "r²SCAN": 4.44, "LAK": 4.17, "HSE06": 4.6, "semicore r²SCAN": 4.45}, {"member": "cell 5", "r²SCAN": 4.68, "LAK": 4.4, "HSE06": 4.85, "semicore r²SCAN": 4.69}, {"member": "cell 6", "r²SCAN": 4.87, "LAK": 4.54, "HSE06": 5.05, "semicore r²SCAN": 4.88}, {"member": "cell 7", "r²SCAN": 4.3, "LAK": 4.04, "HSE06": 4.46, "semicore r²SCAN": 4.31}, {"member": "cell 8", "r²SCAN": 4.52, "LAK": 4.25, "HSE06": 4.68, "semicore r²SCAN": 4.53}], "agreement": {"margin": 0.02, "all methods": {"on_each_member's_sign": {"agree": 8, "disagree": 0}, "on_each_pair's_order": {"agree": 25, "disagree": 0, "too_close_to_tell": 3}}, "LAK against r²SCAN": {"on_each_member's_sign": {"agree": 8, "disagree": 0}, "on_each_pair's_order": {"agree": 25, "disagree": 0, "too_close_to_tell": 3}, "mean_difference": -0.282, "mean_absolute_difference_as_percent_of_the_mean_size": 6.2, "mean_absolute_difference_in_changes_between_members_as_percent_of_their_mean_size": 13.0}, "HSE06 against r²SCAN": {"on_each_member's_sign": {"agree": 8, "disagree": 0}, "on_each_pair's_order": {"agree": 25, "disagree": 0, "too_close_to_tell": 3}, "mean_difference": 0.166, "mean_absolute_difference_as_percent_of_the_mean_size": 3.6, "mean_absolute_difference_in_changes_between_members_as_percent_of_their_mean_size": 3.9}, "semicore r²SCAN against r²SCAN": {"on_each_member's_sign": {"agree": 8, "disagree": 0}, "on_each_pair's_order": {"agree": 25, "disagree": 0, "too_close_to_tell": 3}, "mean_difference": 0.01, "mean_absolute_difference_as_percent_of_the_mean_size": 0.2, "mean_absolute_difference_in_changes_between_members_as_percent_of_their_mean_size": 0.0}}}]}